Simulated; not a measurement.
{"formula": "Na2SrP4O12", "space_group": "P4/nbm", "property": "Seebeck coefficient against doping and temperature", "of": {"carriers": "electrons"}, "method": {"name": "Boltzmann equation at a constant relaxation time, on HSE06's bands with spin–orbit coupling, as our own script fitted them to its levels and r²SCAN's", "program": "The DFT code and BoltzTraP2 26.3.1", "known_error": "In our only tests with gaps over 1 eV in r²SCAN, on three oxides and TiCoSb, whose gaps reach 2.2 eV, it fell short of all 14 measured coefficients, typically by a third. Our checks add no k-points between the lines that a note describes, so a value can occasionally be off by several times what they show, above all where many bands cross near an edge, as in a supercell."}, "notes": ["Each mass is that of one parabolic band with as many electrons and the same conductivity or Seebeck coefficient.", "The values without an axis are for grains of all orientations side by side.", "While one sign of carrier conducts, the coefficient depends on how the relaxation time changes with energy, and not on its length. The second set of values has scattering in proportion to the density of states, which in doped crystals missed measurements by more, nearly always falling short, and sometimes had the wrong sign.", "The highest power factor is sought among the dopings of 10¹⁷ to 10²¹ per cm³ that give the coefficient the carriers' own sign, and leave the Fermi level within 0.5 eV of the gap.", "Doping only moves the Fermi level in the static crystal's bands, which is crude at 10²¹ per cm³. Phonon drag and polarons are left out, and whether the crystal can be so doped or so heated isn't calculated.", "The remaining notes are on the crystal's structure and ground state.", "The gap in r²SCAN is typically 20 to 30% too narrow, by our tests."], "caution": "Some of these results are doubtful; see the notes after them.", "values": {"net_doping_per_cm3": [1e+18, 1e+19, 1e+20, 1e+21], "seebeck_coefficient_microvolt_per_K": {"300 K": [-404, -213, -68, null], "600 K": [-494, -299, -124, null], "900 K": [-548, -351, -167, null]}, "seebeck_coefficient_with_scattering_by_density_of_states_microvolt_per_K": {"300 K": [-359, -173, -45, null], "600 K": [-448, -254, -89, null], "900 K": [-499, -303, -125, null]}, "seebeck_coefficient_by_axis_microvolt_per_K": {"a": {"300 K": [-404, -213, -68, null], "600 K": [-494, -299, -124, null], "900 K": [-548, -351, -167, null]}, "c": {"300 K": [-404, -214, -69, null], "600 K": [-494, -299, -124, null], "900 K": [-548, -351, -167, null]}}, "conductivity_over_relaxation_time_1e18_per_ohm_m_s": {"300 K": [0.056, 0.55, 5.4, null], "600 K": [0.054, 0.54, 5.3, null], "900 K": [0.053, 0.53, 5.2, null]}, "conductivity_over_relaxation_time_by_axis_1e18_per_ohm_m_s": {"a": {"300 K": [0.058, 0.57, 5.6, null], "600 K": [0.056, 0.56, 5.5, null], "900 K": [0.055, 0.55, 5.4, null]}, "c": {"300 K": [0.052, 0.52, 5.0, null], "600 K": [0.051, 0.51, 4.9, null], "900 K": [0.05, 0.5, 4.9, null]}}, "fermi_level_above_the_conduction_band_bottom_eV": {"300 K": [-0.06, 0.01, 0.15, null], "600 K": [-0.17, -0.04, 0.14, null], "900 K": [-0.3, -0.12, 0.11, null]}, "conductivity_mass_in_electron_masses": {"300 K": [0.51, 0.51, 0.52, null], "600 K": [0.52, 0.52, 0.53, null], "900 K": [0.53, 0.53, 0.54, null]}, "seebeck_mass_in_electron_masses": {"300 K": [0.5, 0.5, 0.5, null], "600 K": [0.5, 0.5, 0.51, null], "900 K": [0.51, 0.51, 0.51, null]}, "highest_power_factor_over_relaxation_time_1e10_W_per_m_K2_s": {"300 K": 3.0, "600 K": 8.2, "900 K": 15}, "doping_at_that_power_factor_per_cm3": {"300 K": 3e+19, "600 K": 9e+19, "900 K": 2e+20}, "seebeck_coefficient_at_that_power_factor_microvolt_per_K": {"300 K": -128, "600 K": -134, "900 K": -133}, "gap_of_these_bands_eV": 7.45}, "structure": {"origin_choice": 2, "cell": {"a": 9.846, "c": 4.996}, "sites": [["Na", "4e", 0, 0, 0], ["Sr", "2a", 0.25, 0.25, 0], ["P", "8l", 0.5374, 0.25, 0.5], ["O", "8m", 0.1402, 0.8598, 0.3686], ["O", "16n", 0.0368, 0.1879, 0.272]], "relaxed_in": "r²SCAN", "starting_structure": "a measured one from the Crystallography Open Database"}, "ground_state": {"method": "r²SCAN", "program": "dft", "energy_above_hull_meV_per_atom": 0, "magnetic_order": "none"}, "notes_on_the_results": {"notes": ["The bands are r²SCAN's, corrected by a fit to HSE06's own levels at 35 k-points. Near the edges the fit misses a point that is left out of it by about 1 meV, on average.", "The bands have a gap of 7.45 eV, against a gap of 6.30 eV in r²SCAN with spin–orbit coupling.", "Within 0.3 eV of their bottom, the conduction bands have minima at Γ (one valley).", "The sums count the calculated bands' states within 1.2 eV of the band edges, with BoltzTraP2's limit on the Fermi function's argument (fd._FD_XMAX) set to 60. For the second set, our script finds the mean squared velocity at each energy in bins of 0.005 meV, on up to eight randomly shifted k-meshes.", "BoltzTraP2 interpolated the bands from 314 k-points that symmetry leaves distinct, and misses further points near the edges by about 1 meV. The crystal's lattice planes lie up to 9.8 Å apart, so each k-point near a band edge was put on a line of 16 across the zone, at right angles to those planes. As a check, the sums were repeated with lines of half as many, with other random shifts. That changes the given tables of Seebeck coefficients and conductivities by 2% or less, with a coefficient's size taken as at least 86 μV/K and at most 500.", "A null Seebeck coefficient at one doping is where the Fermi level would lie over 0.5 eV beyond the gap, which wasn't calculated."]}, "run_times": {"this_property": ["r²SCAN+SOC single point with band energies, 4 runs (38 atoms, 24 k-points): from 17 s (bands at 5 k-points) to 83 s (bands at 41 k-points) on 16 vCPUs (Intel Xeon), summing to 3.2 min.", "Gaussian-process model of a hybrid's correction to the bands, 3 runs: 2 s each on 4 vCPUs, summing to 6 s.", "HSE06+SOC single point with band energies, 5 runs (38 atoms, 8 k-points, bands at 6 k-points, light settings): 2.1 to 3.8 min each on 32 vCPUs (Intel Xeon), summing to 14 min.", "r²SCAN+SOC single point with band energies, 4 runs (38 atoms, 24 k-points): from 83 s to 3.5 min (both of those: bands at 66 k-points) on 16 vCPUs (Intel Xeon), summing to 8.4 min.", "BoltzTraP2, band interpolation and Boltzmann transport, 2 runs (38 atoms, 24 bands): 56 s (314 irreducible k-points) and 57 s (158 irreducible k-points) on 4 vCPUs (AMD EPYC).", "BoltzTraP2, band interpolation and search for valleys (38 atoms, 24 bands, 58 irreducible k-points): 5 s on 4 vCPUs (AMD EPYC).", "Together these used 11 vCPU-hours."]}}